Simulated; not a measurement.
{"formula": "MoS2", "space_group": "P6_3/mmc", "property": "point defect", "of": {"defect": "S vacancy"}, "method": {"name": "DD-RSH-CAM supercell at one k-point, with the atoms relaxed from where r²SCAN+rVV10 left them after a search in PBEsol, and corrected for its size, with r²SCAN+rVV10's changes of energy in a larger supercell of 114 atoms", "program": "VASP 6.6.1, with our DFT code for the band gap and the permittivities, and pydefect 0.10.1 for the correction", "known_error": "Seven anion vacancies' levels were 0.2 eV from measured ones on average; those tests had no larger supercell and no relaxation in the hybrid."}, "notes": ["Charges from +2 to −2 were calculated, in a supercell of 54 atoms whose images lie 9.5 Å apart. There, at one mean-value k-point, away from Γ, VASP relaxed nine defect structures with PBEsol, and then, with r²SCAN+rVV10, the best at each charge that the defect held. A relaxation stops, often at its first step in the second functional, once it is predicted to gain under 4 meV more in the first or 8 meV in the second, and that gain is counted. One that runs out of steps may have up to 50 meV left. The size correction (after Kumagai and Oba) uses a static permittivity of 5.6 to 14.8 by axis."], "caution": "Some of these results are doubtful; see the notes after them.", "structure": {"cell": {"a": 3.176, "c": 12.514}, "sites": [["Mo", "2b", 0, 0, 0.25], ["S", "4f", "1/3", "2/3", 0.1258]], "relaxed_in": "r²SCAN+rVV10", "starting_structure": "a calculated one from the Materials Project"}, "values": {"host_band_gap_eV": 1.39, "stable_charges": [0, -1], "transition_levels": [{"charges": "0/-1", "above_valence_band_eV": 0.82, "below_conduction_band_eV": 0.57}], "capture_of_a_carrier": {"charge_before": -1, "captures": "hole", "zero_phonon_line_eV": 0.82, "relaxation_energy_eV": 0.08, "mean_phonon_energy_meV": null, "huang_rhys_factor": null, "classical_barrier_to_nonradiative_capture_eV": null, "emission_peak_if_radiative_eV": 0.74, "emission_width_at_300_K_eV": 0.15}}, "ground_state": {"method": "r²SCAN+rVV10", "program": "our DFT code", "energy_above_hull_meV_per_atom": 5, "magnetic_order": "none"}, "notes_on_the_results": {"notes": ["The perfect crystal gains by a distortion that a defect or a carrier set off in another calculation, so it is probably unstable at 0 K, and these numbers are for the undistorted form.", "VASP then relaxed the perfect cell and three of the defect's structures in DD-RSH-CAM, on the same lattice but without dispersion forces. The perfect cell's atoms moved by up to 0.03 Å, which gained 0.23 eV, and the defect's structures were given the same moves beforehand. The valence-band top is the perfect cell's highest level, moved by r²SCAN's step from its k-point to the true top. The gap of 1.39 eV is DD-RSH-CAM's by our DFT code on r²SCAN's structure, less the 0.08 eV by which relaxing narrowed it at the cell's k-point. DD-RSH-CAM's share of exact exchange falls from 100% at short range to 8% at long range, which is the inverse of the crystal's electronic permittivity, and is half way between at 0.3 Å. Where a band edge is made of d levels whose shell isn't full, DD-RSH-CAM's gap can be far too wide: by 1 to 3 eV in the monoxides from MnO to NiO (Liu et al., 2020, J. Phys.: Condens. Matter 32, 015502). In our tests it is 0.7 eV too wide in TiO₂, whose shell is empty, and in LiCoO₂, whose cobalt has no moment, it is 6.5 eV where HSE06 gives 4.2.", "With r²SCAN+rVV10, VASP also relaxed the states that are stable or nearly so in a larger supercell, of 114 atoms whose images lie 13.8 Å apart, and corrected them likewise. That changed their energies by −0.09 eV at 0, −0.15 eV at −1 and −0.14 eV at −2. DD-RSH-CAM wasn't run in that cell, and its energies at those charges are given the same changes.", "As the Fermi level rises through the gap, the defect's charge goes from 0 to −1. (0/−1) lies 0.82 eV above the valence-band top and 0.57 eV below the conduction-band bottom. No positive state was found to be stable in the gap.", "Counting from the valence-band top, the study from r²SCAN+rVV10's energies, in HSE06's gap of 1.4 eV, has (0/−1) at 0.96 eV. That puts (0/−1) 0.48 eV below HSE06's conduction-band bottom.", "At a charge of 0, its 3 nearest Mo (at first 2.39 Å away) move about 0.05 Å inwards. At a charge of −1, with one unpaired electron and 84% of the atoms' spin on three Mo, its 3 nearest Mo (at first 2.39 Å away) move by under 0.05 Å on average.", "The defect's own relaxation in DD-RSH-CAM gained 0.00 eV at 0, 0.03 eV at −1 and 0.01 eV at −2.", "At a charge of −1 the defect can capture a hole from the valence-band top, which frees 0.82 eV. The atoms then move, by 1.2 amu^½ Å in mass-weighted distance, and give 0.08 eV to phonons, so the emission peaks at 0.74 eV. They relax too little within the cell for the phonons' energy to be told from noise, but by a classical estimate the band is 0.15 eV wide at half its height at 300 K. As it came, that energy is 29 meV, for a Huang–Rhys factor of 2.8, which is only for information. The two states' parabolas cross 1.7 eV up, which is the classical barrier to capture without light. Any error in DD-RSH-CAM's gap passes into these energies. With so little relaxation the barrier can't be told from noise either. This hybrid's light wasn't checked against measurement.", "The remaining notes are on the crystal's structure and ground state.", "The crystal lies 5 meV per atom above another structure of this formula, a measured one (COD 1531960) in space group P6_3/mmc too but with its atoms arranged differently.", "At its size, the gap in r²SCAN+rVV10 is typically 20 to 40% too narrow, by our tests, and can be under half the real one."]}, "run_times": {"this_property": ["Our DFT code, r²SCAN DFPT permittivity and Born charges with their ground state (6 atoms, 243 k-points, 243-point k-mesh for the density and further k-points of its own for the field's response): 10 s on 4 vCPUs (AMD EPYC 9R45).", "Our DFT code, RPA@r²SCAN dielectric matrix at one q-point with its ground state (6 atoms, 9 k-points, 981 empty bands, 150 eV screening cutoff): 7 s on 16 vCPUs (AMD EPYC).", "Our DFT code, DD-RSH-CAM single point (6 atoms, 243 k-points): 14 s on 16 vCPUs (AMD EPYC).", "Our DFT code, DD-RSH-CAM's screened stand-in single point with band energies (6 atoms, 243 k-points, bands at 3 k-points): 37 s on 16 vCPUs (AMD EPYC).", "Our DFT code, r²SCAN single point, 2 runs (6 atoms): 3 s (98 k-points) and 3 s (432 k-points) on 4 vCPUs.", "Our DFT code, r²SCAN single point with band energies, 4 runs (6 atoms): from 3 s (98 k-points, bands at 6 k-points) to 6 s (243 k-points, bands at 4 k-points) on 4 vCPUs, summing to 18 s.", "Our DFT code, HSE06 single point with band energies (6 atoms, 243 k-points, bands at 3 k-points): 27 s on 16 vCPUs (AMD EPYC).", "Our DFT code, r²SCAN DFPT Γ-point phonons, permittivity and Born charges with their ground state (6 atoms, 243 k-points, 243-point k-mesh for the density and further k-points of its own for the field's response): 13 s on 16 vCPUs (AMD EPYC).", "pydefect, finite-size charge corrections, 14 runs: 2 to 4 s each on 4 vCPUs, summing to 35 s.", "Its runs, timed or not, include those on the perfect crystal, and the semilocal search for the defect's structures."]}}